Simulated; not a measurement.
{"formula": "VCrPt2", "space_group": "P4/mmm", "property": "Bader charges", "method": {"name": "r²SCAN, with Bader's analysis of the density", "program": "our DFT code", "known_error": "In our tests on over 100 crystals, our DFT code's and VASP's mean charges of an element differed by 0.01 e in the median, and by about 0.3 e at most, in perchlorates, where our DFT code's match a calculation with all the electrons."}, "notes": ["A Bader charge is not an oxidation state: in a salt it's usually smaller, and in an alloy it also counts how the atoms share the space.", "Our own script averages the atoms' charges, and gives any maximum of the density on a bond between two like atoms of a non-metal or metalloid to those atoms.", "Electrons between the atoms, as in an electride, count as an atom's unless the density has a maximum there.", "The values leave out spin–orbit coupling.", "The remaining notes are on the crystal's structure and ground state.", "r²SCAN puts the magnetic metals Cr, Fe and Co too low in energy beside many of their compounds, so one that has been made can seem unstable, most of all where that element is among its competing phases.", "r²SCAN can give a metal moments that are too large, or that the real one lacks, and can choose the wrong order."], "values": {"mean_charges_e": {"V": 1.19, "Cr": 0.9, "Pt": -1.04}, "mean_basin_volumes_Å3": {"V": 9.7, "Cr": 10.2, "Pt": 18.6}}, "structure": {"cell": {"a": 3.861, "c": 3.833}, "sites": [["V", "1a", 0, 0, 0], ["Cr", "1c", 0.5, 0.5, 0], ["Pt", "2e", 0, 0.5, 0.5]], "relaxed_in": "r²SCAN", "starting_structure": "a calculated one from the Open Quantum Materials Database"}, "ground_state": {"method": "r²SCAN", "program": "our DFT code", "energy_above_hull_meV_per_atom": 35, "magnetic_order": "ferrimagnetic"}, "run_times": {"this_property": ["Our DFT code, r²SCAN single point with Bader charges (4 atoms, 3,456 k-points, spin-polarised): 66 s on 4 vCPUs (AMD EPYC)."]}}